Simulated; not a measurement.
{"formula": "SrS2O6", "space_group": "R3", "property": "one free layer's structure and bands, and the energy to peel it off the crystal", "method": {"name": "r²SCAN+rVV10, with HSE06 for the gap that is marked so", "program": "dft", "known_error": "In our tests its exfoliation energies lay within the wide scatter of measurements for three crystals and 35% under the one measurement for a fourth, the gaps of 11 monolayers were on average a fifth narrower than tunnelling spectra give on a substrate (which itself narrows them), and the ionisation energies of three dichalcogenides were within 0.15 eV of the usual values on a substrate, so that with the narrow gaps their affinities came out 0.4 to 0.6 eV too large, while wide-gap BN's ionisation energy was 1.5 eV too small. Those tests were all without HSE06."}, "notes": ["The layer's values leave out spin–orbit coupling.", "The shortest contact between the crystal's layers is O–O.", "The layer was relaxed with about 14 Å of vacuum between its images, keeping its symmetry, and wasn't tested for distortions or unstable vibrations. Its cell is converged to about 0.3% by its stress, with any steps made between relaxations in fixed cells.", "The space group and the ground state are the bulk crystal's, as are the sizes of the errors in the later notes, though their warnings about the method hold for the layer too.", "The remaining notes are on the crystal's structure and ground state.", "The gap in r²SCAN+rVV10 is typically 20 to 30% too narrow, by our tests."], "caution": "Some of these results are doubtful; see the notes after them.", "structure": {"free_layer": {"layer_group_in_its_standard_setting": "p312", "cell": {"a": 5.933, "b": 5.933, "gamma": 120.0}, "columns": ["element", "x", "y", "height_Å"], "atoms": [["Sr", 0.0, 0.0, 0.0], ["S", 0.3333, 0.6667, -1.081], ["S", 0.3333, 0.6667, 1.081], ["O", 0.1499, 0.7528, -1.436], ["O", 0.2472, 0.3971, -1.436], ["O", 0.6029, 0.8501, -1.436], ["O", 0.1499, 0.3971, 1.436], ["O", 0.2472, 0.8501, 1.436], ["O", 0.6029, 0.7528, 1.436]], "relaxed_in": "r²SCAN+rVV10"}, "bulk_crystal": {"cell": {"a": 5.883, "c": 16.484}, "sites": [["Sr", "3a", 0, 0, 0], ["S", "3a", 0, 0, 0.2676], ["S", "3a", 0, 0, 0.3981], ["O", "9b", 0.1297, 0.4009, 0.0859], ["O", "9b", 0.1393, 0.7419, 0.9128]], "relaxed_in": "r²SCAN+rVV10", "starting_structure": "a calculated one from the Alexandria database"}}, "values": {"exfoliation_energy_meV_per_Å2": 6.9, "exfoliation_energy_meV_per_atom": 23, "layer_band_gap_eV": 6.4, "layer_gap_is_direct": false, "layer_least_direct_gap_eV": 6.57, "layer_valence_top_at": "K", "layer_conduction_bottom_at": "Γ", "layer_band_gap_hse06_eV": 7.28, "layer_ionisation_energy_eV": 8.36, "layer_electron_affinity_eV": 1.96, "layer_magnetic_order": "none", "layer_thickness_between_outermost_nuclei_Å": 2.87, "layer_strain_when_freed_percent": 0.9, "layer_spacing_in_the_crystal_Å": 5.49, "shortest_contact_between_layers_Å": 3.18}, "ground_state": {"method": "r²SCAN+rVV10", "program": "dft", "energy_above_hull_meV_per_atom": 138, "magnetic_order": "none"}, "notes_on_the_results": {"notes": ["Where the edges lie is less sure than the gap, since other valleys may come close.", "In HSE06, by the DFT code, at the same positions and without spin–orbit coupling, the layer's gap is 7.28 eV, indirect by 0.17 eV. The crystal's gap in HSE06 is 6.93 eV."]}, "run_times": {"this_property": ["r²SCAN+rVV10 single point, 7 runs (9 atoms): from 10 s (16 k-points, cell with vacuum) to 14 s (80 k-points) on 4 vCPUs (AMD EPYC), summing to 86 s.", "r²SCAN+rVV10 relaxation in a fixed cell, 3 runs (9 atoms, 16 k-points, cell with vacuum): from 21 s (6 steps) to 23 s (9 steps) on 4 vCPUs (AMD EPYC), summing to 67 s.", "r²SCAN+rVV10 single point with band energies, 2 runs (9 atoms, 16 k-points, cell with vacuum): 20 s (bands at 17 k-points) and 21 s (bands at 18 k-points) on 4 vCPUs (AMD EPYC).", "HSE06 single point with band energies, 2 runs (9 atoms): 9 s (50 k-points, bands at 1 k-point) and 18 s (12 k-points, bands at 2 k-points, cell with vacuum) on 16 vCPUs (AMD EPYC).", "Together these used 20 vCPU-minutes."]}}